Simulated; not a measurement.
{"formula": "YSiO2N", "space_group": "C2/c", "property": "point defect", "of": {"defect": "S on N's site", "site": ["N", "8f", 0.0966, 0.3355, 0.123]}, "method": {"name": "HSE06 supercell at one k-point, with the atoms held where r²SCAN left them after a search in PBEsol, and corrected for its size", "program": "VASP 6.6.1, with our DFT code for the band gap and the permittivities, and pydefect 0.10.1 for the correction"}, "notes": ["The remaining notes are on the crystal's structure and ground state.", "The gap in r²SCAN is typically 20 to 30% too narrow, by our tests."], "caution": "Some of these results are doubtful; see the notes after them.", "values": {"host_band_gap_eV": 5.77, "stable_charges": [1, -1, -3], "transition_levels": [{"charges": "+1/-1", "above_valence_band_eV": 4.23, "below_conduction_band_eV": 1.54}, {"charges": "-1/-3", "above_valence_band_eV": 4.94, "below_conduction_band_eV": 0.82}]}, "structure": {"cell": {"a": 7.03, "b": 12.197, "c": 18.19, "beta": 90.86}, "sites": [["Y", "4a", 0, 0, 0], ["Y", "4e", 0, 0.0084, 0.25], ["Y", "4e", 0, 0.3186, 0.25], ["Y", "4e", 0, 0.6551, 0.25], ["Y", "8f", 0.0196, 0.3344, 0.5006], ["Si", "8f", 0.0798, 0.1722, 0.6288], ["Si", "8f", 0.205, 0.2106, 0.1211], ["Si", "8f", 0.2161, 0.4562, 0.125], ["O", "8f", 0.1383, 0.1535, 0.1982], ["O", "8f", 0.1435, 0.1555, 0.042], ["O", "8f", 0.1641, 0.4841, 0.7028], ["O", "8f", 0.1663, 0.483, 0.5465], ["O", "8f", 0.1942, 0.1769, 0.708], ["O", "8f", 0.1966, 0.175, 0.5516], ["N", "8f", 0.0421, 0.0524, 0.8732], ["N", "8f", 0.0538, 0.2888, 0.8746], ["N", "8f", 0.0966, 0.3355, 0.123]], "relaxed_in": "r²SCAN", "starting_structure": "a measured one from the Crystallography Open Database"}, "ground_state": {"method": "r²SCAN", "program": "our DFT code", "energy_above_hull_meV_per_atom": 0, "magnetic_order": "none"}, "notes_on_the_results": {"notes": ["By its imaginary polar vibration the perfect crystal would distort at 0 K, and these numbers are for the undistorted form.", "Charges from +1 to −3 were calculated, in a supercell of 180 atoms whose images lie 12.2 Å apart. There, at one mean-value k-point, away from Γ, VASP relaxed 22 defect structures with PBEsol, and then, with r²SCAN, the best at each charge that the defect held. A relaxation stops, often at its first step in the second functional, once it is predicted to gain under 4 meV more in the first or 8 meV in the second, and that gain is counted. One that runs out of steps may have up to 50 meV left. The size correction (after Kumagai and Oba) uses a static permittivity taken as 11 to 32 by axis. In our DFT code's perturbation theory with r²SCAN a polar vibration is imaginary, at 31i cm⁻¹, so the crystal has no static permittivity of its own, and that vibration is taken as real and very soft. Of three sites it is on the one that is lowest at a charge of +1, by 0.03 and 0.11 eV in PBEsol. Its other charges were started only there, and on another site its levels may differ.", "VASP then ran HSE06 on five of the defect's structures and on the perfect cell, with the atoms held. Those are the states that were stable in r²SCAN or might become so, and the hybrid hasn't tested any other charge. The valence-band top is the perfect cell's highest level, moved by r²SCAN's step from its k-point to the true top, and the gap of 5.8 eV is HSE06's by our DFT code.", "As the Fermi level rises through the gap, the defect's charge goes from +1 to −1, then −3. (+1/−1) lies 4.23 eV above the valence-band top and 1.54 eV below the conduction-band bottom. It takes more than one electron at once (negative U), and there the charge 0 lies 0.47 eV higher. (−1/−3) lies 4.94 eV above the valence-band top and 0.82 eV below the conduction-band bottom. It takes more than one electron at once (negative U), and there the charge −2 lies 0.13 eV higher.", "Counting from the valence-band top, the study from r²SCAN's energies, in the same gap, has (+1/−1) at 4.15 eV; (−1/−3) at 4.92 eV.", "At a charge of +1, it has 2 Si at 2.12 to 2.22 Å and 2 Y at 2.67 Å, where N had 2 Si at 1.70 Å and 2 Y at 2.38 to 2.43 Å, and lies 0.5 Å off the site. At a charge of −1, it has 3 Si at 2.37 to 3.22 Å, 3 O at 2.71 to 2.81 Å and 5 Y at 2.88 to 3.33 Å, where N had 2 Si at 1.70 Å, 2 Y at 2.38 to 2.43 Å and 2 O at 2.67 Å (of which 1 Si is now 3.72 Å away), and lies 2.3 Å off the site. At a charge of −3, it has 3 Si at 2.45 to 3.18 Å, 3 O at 2.77 to 2.87 Å, 6 Y at 2.78 to 3.35 Å and 1 N at 2.91 Å, where N had 2 Si at 1.70 Å, 2 Y at 2.38 to 2.43 Å and 1 O at 2.66 Å (of which 1 Si is now 3.91 Å away), and lies 2.4 Å off the site.", "At a charge of −1 and −3 it has moved so far that it is really an interstitial beside a vacancy. Only the nearest neighbours are listed, so longer bonds may be left out.", "HSE06 often makes so wide a gap too narrow, by a few tenths of an eV or, in the widest, by over 2 eV, so levels may lie further from one edge or both than is given, and one just inside the true gap may be missed."], "on_the_method": {"known_error": "Twenty donors' levels were 0.13 eV from measured ones on average, but the eight deeper than 0.1 eV were 0.3 off and the worst 1.2."}}, "run_times": {"this_property": ["Our DFT code, r²SCAN single point (60 atoms, 12 k-points): 6 s on 16 vCPUs (AMD EPYC).", "Our DFT code, HSE06 single point with band energies (60 atoms, 9 k-points, bands at 4 k-points): 9.0 min on 16 vCPUs (AMD EPYC).", "Our DFT code, r²SCAN single point with band energies (60 atoms, 30 k-points, bands at 4 k-points): 13 s on 16 vCPUs (AMD EPYC).", "Our DFT code, r²SCAN DFPT Γ-point phonons, permittivity and Born charges with their ground state (60 atoms, 12 k-points, further k-points of its own for the field's response): 3.6 min on 16 vCPUs (AMD EPYC).", "pydefect, finite-size charge corrections, 27 runs: 2 to 4 s each on 4 vCPUs, summing to 75 s.", "Its runs, timed or not, include those on the perfect crystal, and the semilocal search for the defect's structures."]}}